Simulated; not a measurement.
{"formula": "MgRuGe4", "space_group": "I4/mcm", "property": "Bader charges", "method": {"name": "r²SCAN, with Bader's analysis of the density", "program": "our DFT code", "known_error": "In our tests on over 100 crystals, our DFT code's and VASP's mean charges of an element differed by 0.01 e in the median, and by about 0.3 e at most, in perchlorates, where our DFT code's match a calculation with all the electrons."}, "notes": ["A Bader charge is not an oxidation state: in a salt it's usually smaller, and in an alloy it also counts how the atoms share the space.", "Our own script averages the atoms' charges, and gives any maximum of the density on a bond between two like atoms of a non-metal or metalloid to those atoms.", "Electrons between the atoms, as in an electride, count as an atom's unless the density has a maximum there."], "structure": {"cell": {"a": 6.203, "c": 10.557}, "sites": [["Mg", "4c", 0, 0, 0], ["Ru", "4a", 0, 0, 0.25], ["Ge", "16l", 0.1461, 0.6461, 0.1432]], "relaxed_in": "r²SCAN", "starting_structure": "a calculated one, made by putting other elements into a structure from the Materials Project or the Crystallography Open Database and relaxing it with the learned potential PET-OMat"}, "values": {"mean_charges_e": {"Mg": 1.61, "Ru": -0.82, "Ge": -0.2}, "mean_basin_volumes_Å3": {"Mg": 5.6, "Ru": 18.4, "Ge": 19.4}}, "ground_state": {"method": "r²SCAN", "program": "our DFT code", "energy_above_hull_meV_per_atom": 72, "magnetic_order": "none"}, "run_times": {"this_property": ["Our DFT code, r²SCAN single point with Bader charges (12 atoms, 432 k-points): 36 s on 4 vCPUs (AMD EPYC)."]}}